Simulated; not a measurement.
{"formula": "Ba4Sn3O10", "space_group": "I4/mmm", "property": "point defect", "of": {"defect": "Ba on Sn's site", "site": ["Sn", "2a", 0, 0, 0]}, "method": {"name": "r²SCAN supercell at one k-point, searched from several starting structures in PBEsol, relaxed in VASP, given its energies by single points in our DFT code, corrected for its size, and set against HSE06's band edges", "program": "VASP 6.6.1 for the supercells' structures, with our DFT code for their energies, our DFT code for the band edges and the permittivity, our DFT code for the search for higher spins, and pydefect 0.10.1 for the correction", "known_error": "This sort of defect wasn't checked systematically, but donors' levels deeper than 0.1 eV were 0.4 eV from measured ones on average, and anion vacancies' 0.6 eV, and localised holes were up to 0.8 eV too deep; formation energies were 0.5 eV off for Schottky and Frenkel pairs, nearly all in halides, and a like calculation of neutral oxygen vacancies was 0.8 eV off. All those tests but the oxygen vacancies' had VASP's energies for the supercells, and not our DFT code's. For those energies the cells weren't relaxed again in our DFT code, which would usually change the energies only slightly. A capture's relaxation and emission peak are more sensitive to that."}, "notes": ["The remaining notes are on the crystal's structure and ground state.", "The gap of an oxide of Zn, Cd, In or tetravalent Sn in r²SCAN is often half the real one."], "caution": "Some of these results are doubtful; see the notes after them.", "structure": {"cell": {"a": 4.143, "c": 29.83}, "sites": [["Ba", "4e", 0, 0, 0.2969], ["Ba", "4e", 0, 0, 0.4313], ["Sn", "2a", 0, 0, 0], ["Sn", "4e", 0, 0, 0.1387], ["O", "4c", 0, 0.5, 0], ["O", "4e", 0, 0, 0.0692], ["O", "4e", 0, 0, 0.2078], ["O", "8g", 0, 0.5, 0.1379]], "relaxed_in": "r²SCAN", "starting_structure": "a calculated one from the Alexandria database"}, "values": {"host_band_gap_eV": 3.13, "stable_charges": null, "transition_levels": [{"charges": "0/-1", "above_valence_band_eV": null, "below_conduction_band_eV": null}, {"charges": "-1/-2", "above_valence_band_eV": null, "below_conduction_band_eV": null}], "formation_energy_with_fermi_level_at_valence_band_top_eV": {"0": null, "-1": 6.56, "-2": 8.03}, "formation_energy_with_fermi_level_in_mid_gap_eV": 4.91, "growth_for_these_energies": {"favours_the_defect": "most", "chemical_potentials_from_elements_at_0_K_eV": {"Ba": -4.89, "Sn": -4.13}, "in_equilibrium_with": ["O₂ gas at 1000 K and 1 bar", "solid Ba₃Sn₂O₇ from the Materials Project"]}, "opposite_growth": {"chemical_potentials_from_elements_at_0_K_eV": {"Ba": -2.84, "Sn": 0.0}, "in_equilibrium_with": ["elemental Sn", "solid BaSnO₃ from the Materials Project"], "adds_to_formation_energy_eV": 2.07}, "unpaired_electrons": {"0": null, "-1": 1, "-2": 0}, "capture_of_a_carrier": {"charge_before": -1, "captures": "electron", "zero_phonon_line_eV": 1.65, "relaxation_energy_eV": 1.39, "mean_phonon_energy_meV": 44, "huang_rhys_factor": 31.8, "classical_barrier_to_nonradiative_capture_eV": 0.01, "emission_peak_if_radiative_eV": null, "emission_width_at_300_K_eV": null}}, "ground_state": {"method": "r²SCAN", "program": "our DFT code", "energy_above_hull_meV_per_atom": 0, "magnetic_order": "none"}, "notes_on_the_results": {"notes": ["Charges from 0 to −2 were calculated, in a supercell of 85 atoms whose images lie 9.3 Å apart. There, at one mean-value k-point, away from Γ, VASP relaxed ten defect structures with PBEsol, and then, with r²SCAN, the best at each charge that the defect held. A relaxation stops, often at its first step in the second functional, once it is predicted to gain under 4 meV more in the first or 8 meV in the second, and that gain is counted. One that runs out of steps may have up to 50 meV left. The size correction (after Kumagai and Oba) uses a static permittivity of 14.9 to 18.6 by axis. Of two sites it is on the one that is lowest at a charge of −2, by 0.55 eV in PBEsol. Its other charges were started only there, and on another site its levels may differ.", "Aligned by the mean electrostatic potential, HSE06's valence-band top lies 0.82 eV below r²SCAN's, and its conduction-band bottom 0.14 eV above r²SCAN's, whose gap is 2.17 eV with the supercell's settings. These values leave out spin–orbit coupling, which hardly changes the ground state's gap. Unless it is said below, a deep level stays put while those edges move, so its depth changes by that edge's shift.", "The formation energies and levels are from single points in our DFT code with r²SCAN, at the same k-point, on the structures that VASP relaxed: the perfect cell's and the defect's at charges of 0, −1 and −2, and also as the trapped hole distorts it. The elements' energies are our DFT code's too, as the chemical potentials are. The structures, the spins, the orbitals that decide which states count and the relaxation that follows a capture are VASP's. So are r²SCAN's own gap and band edges above, and the energy by which the perfect crystal traps a carrier, which therefore compares only roughly with the energies here.", "The level (0/−1) isn't settled, since if the localised hole comes out too deep, it comes out too near the valence band. At the level (−1/−2) the hole is localised on a pair of O that were 2.79 Å apart. Its energy is taken from the orbital that it empties, in the distorted cell with that orbital filled, since r²SCAN would spread it out, and moves with the valence-band top from r²SCAN to HSE06.", "At a charge of −2, it has 6 O at 2.35 to 2.38 Å, where Sn had 6 O at 2.07 Å. At a charge of 0, with two unpaired electrons and 92% of the atoms' spin on six O, it has 6 O at 2.36 to 2.39 Å, where Sn had 6 O at 2.07 Å. At a charge of −1 the defect has the localised hole. It is shared by two O, which close from 2.79 to 2.38 Å and hold 42% and 31% of its orbital.", "Where a closed shell's last filled and first empty orbitals lay close in energy and were at least partly localised, our DFT code relaxed it in r²SCAN both without spin and as a triplet. For the charge of 0, where they lay 0.10 eV apart, the triplet was then relaxed in VASP too, and there it lies 0.46 eV lower than the closed shell, and so takes its place. No state with opposed spins and no net moment was sought.", "At a charge of −1 the defect can capture an electron from the conduction-band bottom, which frees 1.65 eV. The atoms then move, by 4.0 amu^½ Å in mass-weighted distance, and give 1.39 eV to phonons, so the emission peaks at 0.27 eV. Of that relaxation, 0.30 eV is the correction for the cell's size, mostly for the ions' polarisation beyond it. The motion and its forces are only those within the cell. By the forces that set off that motion, the phonons' mean energy is 44 meV, and so the Huang–Rhys factor is 32. That makes the band 0.58 eV wide at half its height in the cold, and 0.70 eV at 300 K. The two states' parabolas cross 0.01 eV up, which is the classical barrier to capture without light. Any error in HSE06's gap passes into these energies. Stiff modes rule the phonons' mean energy, so the Huang–Rhys factor is a lower bound. By these energies so much of what the capture frees goes to phonons that it would hardly give light, so its peak and width are only for information. In our tests in GaN, this method's emission peaks were 0.15 to 0.9 eV too low.", "No run was made at a positive charge, since the search stops where PBEsol shows no level of the defect's own for more holes, so such a state isn't ruled out.", "This method gives each carrier all of its band edge's move from r²SCAN to HSE06, or none of it, though a carrier may really take a part. Carriers that several atoms near the defect share are given none, which may leave the calculated state too low at a charge of 0. So the energy at a charge of 0 turns on that, and isn't settled. That leaves the list of stable charges and the level (0/−1) unsettled.", "By this method a hole also traps itself in the perfect crystal, by 0.38 eV, so no more than the rest of its depth binds it to the defect.", "O₂ is taken as no richer than at 1000 K and 1 bar, and all else is at 0 K. The supercell's shape and volume were held, and the strain around this Ba reaches its images, so the formation energies may be too high or too low.", "Each charge's spin was chosen at a k-point that splits degenerate levels, and in PBEsol unless another came close there or a triplet was run as above, so a higher one may be the true one. Only the nearest neighbours are listed, so longer bonds may be left out. HSE06 often makes so wide a gap too narrow, by a few tenths of an eV or, in the widest, by over 2 eV, so levels may lie further from one edge or both than is given, and one just inside the true gap may be missed. The edges' error also passes into the formation energies of charged states, and of those with a shallow or localised carrier.", "With two or more holes, this defect may have a lower structure than the search found, since two O atoms can then bond, and not every pair was tried. So the values that this is likeliest to change aren't given, and the others are for the structures that were found."]}, "run_times": {"this_property": ["Our DFT code, r²SCAN single point, 6 runs: from 8 s (17 atoms, 49 k-points) to 3.5 min (85 atoms, 1 k-point, spin-polarised, charged cell) on 4 vCPUs, summing to 6.3 min.", "Our DFT code, HSE06 single point with band energies (17 atoms, 49 k-points, bands at 2 k-points): 71 s on 16 vCPUs (AMD EPYC).", "Our DFT code, r²SCAN single point with band energies, 2 runs (17 atoms, 81 k-points): 13 s (bands at 4 k-points) and 15 s (bands at 15 k-points) on 4 vCPUs.", "Our DFT code, r²SCAN DFPT Γ-point phonons, permittivity and Born charges with their ground state (17 atoms, 81 k-points, further k-points of its own for the field's response): 46 s on 16 vCPUs (AMD EPYC).", "pydefect, finite-size charge corrections, 17 runs: 2 to 7 s each on 4 vCPUs, summing to 49 s.", "Our DFT code, r²SCAN relaxation of a supercell's atoms, to compare its spins, 2 runs (85 atoms, 1 k-point): 3.1 min (2 steps) and 19 min (spin-polarised, 10 steps) on 4 vCPUs (Intel Xeon).", "Its runs, timed or not, include those on the perfect crystal, and any on an element, but not those behind its hull of competing phases."]}}